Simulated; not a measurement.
{"material": "amorphous SiO₂/largely crystalline HfO₂ with an oxide layer of 75% Ba and 25% Mg", "family": "dipole layers between amorphous silica and largely crystalline hafnia", "design": {"dopant": "Ba", "codopant": "Mg", "share": 25}, "added_cations_1e14_per_cm2": {"Ba": 5.44, "Mg": 1.81}, "method": "Learned potentials made this structure. NEP89 quenched the two films, and PET-MAD relaxed them, and then, with every mass set to 25 u, melted the middle of the stack at 5000 K, held it at 3200 K for 4.5 ps, cooled it to 1400 K in 9 ps and then to 100 K, and relaxed it. r²SCAN at 500 eV (PAW, Γ point, dipole correction) then relaxed it for up to 12 steps, towards 0.12 eV/Å. Atoms tagged 0 stayed where the potentials put them, and those tagged 2 moved as one body. The undoped stacks' and crystalline oxides' values were calculated beforehand in the DFT code, with the same PAW files. A threshold shift is the vacuum step of a blank, which is the same stack with a layer of HfO₂, less this stack's.", "check_against_measurements": "This method missed its check: for six elements, differences between mean shifts were 0.32 V off, where 0.25 was allowed and predicting no change gives 0.44. That supports a large change's direction, and not its size. The other quantities are unchecked. No measured shift was compared for Ba.", "limits": "There is no silicon channel, gate metal or fixed charge, and the layer was put at the interface by hand. The potentials have no explicit long-range electrostatics. PET-MAD's energies favour large dipoles more than r²SCAN's do, so it probably exaggerates differences between layers. The slab's free faces can set its gap. The melt's height is fixed by an assumed volume for each oxide, which the added thickness mostly repeats.", "note": "This is one small glass. Its step scatters from glass to glass by 0.6 to 1.2 V, depending on the layer, so only the mean of many is a prediction. A state's shares are as the DFT code divides it among the atoms, and another division would give other shares.", "zero_of_the_shifts": "The blank only adds HfO₂ to HfO₂, which should shift nothing, yet its vacuum step lies 0.26 ± 0.05 V from that of the stack with no layer, for an unknown cause. So the zero of these shifts is unsure by about that much, and those from the blank were mostly more negative than the measured ones.", "threshold_shift_of_all_cells_V": {"mean": -1.314, "standard_error": 0.082, "cells": 126, "mean_from_the_stack_with_no_layer": -1.048}, "r2SCAN": {"vacuum_step_hafnia_less_silica_eV": -0.034, "slab_gap_eV": 3.684, "highest_filled_state_shares": {"O": 0.95, "Si": 0.0, "Hf": 0.02, "Mg": 0.01, "Ba": 0.02}, "lowest_empty_state_shares": {"O": 0.63, "Si": 0.31, "Hf": 0.01, "Mg": 0.01, "Ba": 0.05}, "threshold_shift_V": -0.85, "largest_force_left_eV_per_angstrom": 0.087, "dopants": {"Ba": {"effective_coordination_number": 5.13, "oxygen_bond_angstrom": 2.692, "share_of_its_oxygens_on_Si": 0.48, "share_of_its_oxygens_on_Hf": 0.66}, "Mg": {"effective_coordination_number": 4.8, "oxygen_bond_angstrom": 2.063, "share_of_its_oxygens_on_Si": 0.5, "share_of_its_oxygens_on_Hf": 0.7}}, "Si_O_Si_bridges": 42, "oxygens_on_one_Si": 12, "O_O_bonds": 0}, "structure_from_the_learned_potentials": {"cell_angstrom": [10.5, 10.5, 29.0], "elements": "O Si O O O O Si O O O Si O O Si O O Si Si Si O O Si O O O Si Si O Si O O O Si O O Si Si O O Si O Si O Si O O O O Si Si O O Si O O Si O O Si O O O O O O O Si O O O Si O O O Hf O O O O O Hf O O Hf O O Hf O O O Hf O O O Hf O O O Hf O Hf O O O O O O O O O O O Hf O O Hf Hf Hf O O Hf O O Hf Hf Hf Hf Hf Hf Hf O O O Hf Hf Hf O O O O O O Hf O O Mg O Ba Mg O Ba O O Ba Ba O O Ba Ba O", "tags": "0100100010110011011101001011001101001001100010000001001000010111011011111122122211121122122121122121112221121222221121222221212221111111211112121111111111111111", "positions_angstrom": [[7.891, 5.193, 6.297], [7.377, 3.171, 11.013], [6.822, 0.282, 8.027], [1.609, 0.13, 7.977], [10.324, 1.593, 9.485], [0.536, 1.276, 5.856], [8.693, 3.921, 6.961], [8.406, 7.182, 7.998], [4.755, 10.226, 9.732], [0.491, 7.145, 7.891], [9.861, 4.396, 9.886], [7.624, 1.955, 9.935], [2.058, 3.404, 5.347], [9.74, 7.282, 8.937], [9.996, 6.004, 9.945], [4.784, 6.4, 9.893], [4.563, 2.6, 8.236], [6.693, 7.039, 12.914], [1.237, 5.181, 15.489], [6.247, 4.288, 10.622], [5.439, 8.671, 7.73], [8.202, 8.627, 11.01], [3.94, 5.146, 5.208], [1.858, 6.798, 5.618], [2.343, 5.707, 9.562], [4.308, 0.776, 5.907], [5.064, 5.301, 11.068], [7.443, 6.292, 14.094], [6.03, 9.64, 8.881], [7.02, 7.79, 5.824], [6.124, 8.475, 13.358], [3.333, 9.297, 11.835], [7.302, 1.797, 8.293], [9.538, 8.484, 10.005], [4.41, 7.724, 5.462], [0.564, 7.515, 6.294], [6.753, 1.816, 13.904], [9.622, 7.086, 5.666], [4.414, 2.258, 5.158], [2.568, 4.199, 10.121], [7.027, 9.058, 9.974], [1.221, 1.483, 8.78], [6.127, 2.892, 8.333], [3.434, 6.524, 5.944], [2.587, 4.748, 16.31], [3.928, 3.719, 7.281], [5.436, 10.142, 5.55], [4.317, 1.161, 7.499], [8.194, 6.815, 6.418], [3.628, 3.622, 5.692], [8.135, 2.38, 7.009], [1.34, 6.786, 15.256], [0.884, 2.815, 6.276], [3.536, 6.479, 7.554], [0.948, 3.83, 10.309], [1.424, 10.497, 6.356], [8.848, 4.271, 8.522], [2.868, 0.084, 5.619], [5.616, 8.594, 6.113], [8.906, 3.836, 11.116], [0.703, 9.109, 6.037], [7.695, 7.191, 11.604], [1.176, 4.451, 14.042], [2.216, 0.598, 10.18], [10.112, 3.799, 6.188], [3.54, 2.981, 9.518], [3.418, 6.846, 9.096], [1.507, 2.741, 7.792], [5.388, 6.1, 12.428], [8.579, 9.624, 12.205], [3.267, 9.8, 10.278], [2.931, 8.354, 9.471], [4.187, 6.55, 17.861], [7.903, 9.33, 18.856], [10.133, 0.73, 22.312], [8.386, 10.114, 22.025], [9.135, 3.773, 19.215], [6.634, 9.792, 23.837], [8.384, 7.39, 21.833], [8.381, 2.14, 21.826], [10.054, 5.192, 18.249], [4.605, 3.655, 17.7], [6.559, 3.347, 19.303], [4.883, 8.644, 23.414], [10.183, 6.229, 20.194], [10.141, 1.238, 20.026], [1.382, 8.646, 23.418], [1.382, 4.867, 22.028], [5.101, 8.994, 18.36], [4.882, 10.115, 22.023], [8.382, 3.391, 23.412], [1.391, 6.302, 18.163], [8.383, 4.865, 22.026], [3.152, 8.724, 20.075], [8.568, 7.662, 19.717], [3.134, 2.099, 23.782], [3.137, 7.35, 23.79], [8.828, 6.795, 17.971], [6.633, 5.979, 22.317], [3.178, 0.901, 20.201], [4.157, 9.704, 13.666], [1.866, 1.053, 18.002], [4.88, 4.867, 22.026], [6.63, 7.351, 23.785], [6.632, 2.099, 23.78], [6.165, 2.69, 15.148], [6.937, 2.74, 12.511], [4.879, 7.391, 21.83], [3.154, 6.116, 20.177], [4.88, 2.14, 21.826], [10.129, 2.098, 23.785], [1.382, 10.116, 22.025], [3.132, 0.73, 22.311], [1.379, 7.393, 21.836], [2.017, 8.841, 17.76], [8.26, 2.14, 19.705], [8.384, 8.643, 23.416], [3.009, 4.87, 18.387], [3.131, 9.792, 23.838], [1.379, 2.143, 21.828], [4.881, 3.391, 23.412], [10.134, 9.79, 23.841], [10.13, 7.348, 23.794], [1.42, 7.621, 19.681], [10.132, 5.981, 22.32], [1.487, 2.184, 19.644], [1.381, 3.394, 23.414], [6.634, 0.728, 22.31], [3.131, 5.982, 22.318], [6.61, 10.309, 17.795], [10.343, 8.775, 19.662], [3.234, 3.42, 19.896], [6.538, 0.935, 20.197], [6.519, 3.208, 17.162], [4.742, 7.402, 19.649], [4.897, 2.316, 19.667], [6.632, 4.54, 23.84], [6.626, 6.758, 20.032], [7.143, 9.621, 16.052], [7.584, 4.647, 16.663], [10.39, 4.748, 16.298], [10.132, 4.539, 23.842], [3.31, 10.12, 18.603], [3.131, 4.54, 23.842], [5.764, 0.556, 13.648], [7.447, 9.836, 14.003], [7.764, 1.564, 17.72], [0.0, 0.851, 11.9], [2.72, 7.472, 16.493], [1.187, 3.791, 18.552], [10.187, 10.045, 17.481], [4.843, 1.043, 17.971], [2.804, 0.447, 14.17], [2.461, 6.641, 13.023], [8.851, 4.258, 14.351], [8.246, 1.251, 14.15], [3.586, 4.572, 11.406], [6.541, 6.987, 16.436], [3.164, 2.279, 15.756], [3.728, 8.211, 14.873]]}, "structure_after_r2SCAN": {"cell_angstrom": [10.5, 10.5, 29.0], "elements": "O Si O O O O Si O O O Si O O Si O O Si Si Si O O Si O O O Si Si O Si O O O Si O O Si Si O O Si O Si O Si O O O O Si Si O O Si O O Si O O Si O O O O O O O Si O O O Si O O O Hf O O O O O Hf O O Hf O O Hf O O O Hf O O O Hf O O O Hf O Hf O O O O O O O O O O O Hf O O Hf Hf Hf O O Hf O O Hf Hf Hf Hf Hf Hf Hf O O O Hf Hf Hf O O O O O O Hf O O Mg O Ba Mg O Ba O O Ba Ba O O Ba Ba O", "tags": "0100100010110011011101001011001101001001100010000001001000010111011011111122122211121122122121122121112221121222221121222221212221111111211112121111111111111111", "positions_angstrom": [[7.891, 5.193, 6.297], [7.415, 3.292, 10.893], [6.822, 0.282, 8.027], [1.609, 0.13, 7.977], [10.312, 1.644, 9.453], [0.536, 1.276, 5.856], [8.693, 3.921, 6.961], [8.406, 7.182, 7.998], [4.76, 10.264, 9.696], [0.491, 7.145, 7.891], [9.927, 4.397, 9.851], [7.645, 2.0, 9.909], [2.058, 3.404, 5.347], [9.74, 7.282, 8.937], [10.017, 6.008, 9.928], [4.806, 6.55, 9.859], [4.563, 2.6, 8.236], [6.776, 7.211, 12.783], [1.479, 5.41, 15.14], [6.38, 4.477, 10.432], [5.439, 8.671, 7.73], [8.291, 8.714, 10.932], [3.94, 5.146, 5.208], [1.858, 6.798, 5.618], [2.384, 5.767, 9.599], [4.308, 0.776, 5.907], [5.173, 5.412, 10.978], [7.541, 6.556, 13.998], [6.03, 9.64, 8.881], [7.02, 7.79, 5.824], [6.203, 8.686, 13.07], [3.307, 9.421, 11.738], [7.302, 1.797, 8.293], [9.604, 8.541, 9.924], [4.41, 7.724, 5.462], [0.564, 7.515, 6.294], [6.91, 2.023, 13.727], [9.622, 7.086, 5.666], [4.414, 2.258, 5.158], [2.643, 4.249, 10.137], [7.056, 9.095, 9.949], [1.221, 1.483, 8.78], [6.127, 2.892, 8.333], [3.434, 6.524, 5.944], [2.867, 5.056, 15.941], [3.928, 3.719, 7.281], [5.436, 10.142, 5.55], [4.317, 1.161, 7.499], [8.194, 6.815, 6.418], [3.628, 3.622, 5.692], [8.135, 2.38, 7.009], [1.498, 7.021, 14.915], [0.884, 2.815, 6.276], [3.536, 6.479, 7.554], [1.019, 3.858, 10.286], [1.424, 10.497, 6.356], [8.848, 4.271, 8.522], [2.868, 0.084, 5.619], [5.616, 8.594, 6.113], [8.975, 3.85, 11.08], [0.703, 9.109, 6.037], [7.835, 7.263, 11.51], [1.404, 4.689, 13.689], [2.238, 0.72, 10.101], [10.112, 3.799, 6.188], [3.567, 3.004, 9.517], [3.418, 6.918, 9.078], [1.507, 2.741, 7.792], [5.519, 6.204, 12.334], [8.701, 9.74, 12.08], [3.244, 9.888, 10.19], [2.902, 8.428, 9.406], [4.456, 6.888, 17.535], [8.232, 9.648, 18.506], [10.457, 1.045, 21.949], [8.71, 10.429, 21.662], [9.44, 4.098, 18.894], [6.958, 10.107, 23.474], [8.708, 7.705, 21.47], [8.705, 2.456, 21.462], [10.356, 5.5, 17.907], [4.932, 4.026, 17.384], [6.877, 3.66, 19.031], [5.207, 8.96, 23.051], [10.512, 6.549, 19.825], [10.47, 1.551, 19.648], [1.706, 8.961, 23.054], [1.706, 5.183, 21.664], [5.407, 9.33, 18.032], [5.206, 10.43, 21.659], [8.706, 3.706, 23.048], [1.699, 6.64, 17.78], [8.707, 5.18, 21.662], [3.451, 9.065, 19.726], [8.897, 7.989, 19.367], [3.458, 2.414, 23.418], [3.461, 7.665, 23.427], [9.184, 7.142, 17.612], [6.957, 6.294, 21.953], [3.501, 1.227, 19.836], [4.253, 9.951, 13.483], [2.203, 1.413, 17.642], [5.204, 5.182, 21.663], [6.954, 7.666, 23.422], [6.956, 2.414, 23.416], [6.448, 2.947, 14.967], [6.855, 2.952, 12.356], [5.203, 7.707, 21.467], [3.455, 6.442, 19.824], [5.204, 2.456, 21.462], [10.453, 2.413, 23.421], [1.706, 10.431, 21.661], [3.456, 1.045, 21.947], [1.703, 7.709, 21.472], [2.286, 9.174, 17.438], [8.599, 2.45, 19.374], [8.708, 8.959, 23.053], [3.315, 5.195, 18.054], [3.455, 10.107, 23.474], [1.703, 2.458, 21.464], [5.205, 3.706, 23.048], [10.458, 10.106, 23.478], [10.454, 7.664, 23.43], [1.725, 7.95, 19.33], [10.456, 6.296, 21.956], [1.806, 2.516, 19.291], [1.705, 3.709, 23.05], [6.958, 1.043, 21.946], [3.455, 6.297, 21.955], [6.91, 10.655, 17.515], [10.656, 9.109, 19.338], [3.543, 3.751, 19.557], [6.854, 1.226, 19.811], [6.853, 3.542, 16.928], [5.032, 7.742, 19.31], [5.192, 2.636, 19.343], [6.956, 4.855, 23.476], [6.94, 7.11, 19.616], [7.398, 9.909, 15.777], [7.937, 4.952, 16.402], [10.67, 4.942, 15.977], [10.456, 4.854, 23.478], [3.61, 10.441, 18.24], [3.455, 4.855, 23.478], [5.882, 0.778, 13.579], [7.56, 10.014, 13.784], [8.105, 1.89, 17.39], [0.01, 1.106, 11.961], [2.863, 7.698, 16.225], [1.496, 4.138, 18.233], [10.491, 10.41, 17.171], [5.15, 1.389, 17.614], [2.908, 0.715, 13.959], [2.635, 6.899, 12.74], [9.033, 4.556, 14.096], [8.428, 1.473, 13.784], [3.74, 4.631, 11.347], [6.837, 7.29, 16.322], [3.563, 2.627, 15.424], [3.859, 8.483, 14.654]]}, "run_times": ["melt and quench of 2 cells with the learned potential PET-MAD, 64 runs (160 atoms): 1,938 to 5,224 s each on 4 vCPUs (AMD EPYC, Intel Xeon).", "r²SCAN relaxation, 127 runs (160 atoms): 118 to 1,087 s each on 16 vCPUs (AMD EPYC, Intel Xeon).", "HSE06 single point, 4 runs (160 atoms): 480 to 941 s each on 16 vCPUs (AMD EPYC, Intel Xeon)."]}